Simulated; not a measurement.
{"step": "SiF(CH3)3* → Si(CH3)3* + F*", "face": "Pt(111)", "about": "Part of a network of reactions for the thermal atomic layer deposition of Pt on itself. The slab was cut from the crystal at rev-vdW-DF2's lattice (a = 3.954 Å), and is 6.8 Å thick, with its lowest 50% of atoms held. In rev-vdW-DF2's tests of this slab with Cl, CO and an adatom, a finer k-mesh than the energies' moved an energy of adsorption by up to 0.02 eV (1.5%), a wider cell (where the site was the same) by 0.03 eV (1.7%), and more held layers by 0.04 eV (2.7%), where the percentages are of those energies' mean size.", "method": "Plane-wave PAW DFT in our DFT code. rev-vdW-DF2 made the structures and vibrations, from starts that learned potentials proposed, and r²SCAN+rVV10, optB88-vdW and RPBE are single points on those structures. optB88-vdW is close kin to rev-vdW-DF2, so their agreement shows little, and RPBE has no dispersion, so it binds large fragments too weakly. A star marks what is adsorbed. Each fragment is alone in its cell on a clean face, where a film that grows is crowded and rough. Energies are electronic, with no zero-point energy unless they say so. The slab is Pt76, with its lowest 38 atoms held, in a cell of 1.29 nm² by 25 Å, with a dipole correction. Its k-mesh is 2×2 shifted for structures and 3×3 shifted for energies, which are extrapolated from a Gaussian smearing of 0.2 eV. Each energy had a search for lower electronic states. rev-vdW-DF2's also tested for a magnet, and the other methods have spin only where it found one. Wavenumbers are with the slab held still, so by the reduced mass the stretch of a bond to one of its atoms is too low, by up to about half where that atom is much the lighter. Reactants and products are each at their lowest found, and apart, from runs that aren't among those timed here. For a metal complex that any cycle doses, a whole silane, H2, O2, O3 and N2O, that is only among the forms in which it lands from the gas. Free molecules and solids were relaxed in rev-vdW-DF2 too, in cells and meshes of their own, and each method has one cutoff for them and the slab. Atoms count as bonded within 1.22 times the sum of their covalent radii plus 0.1 Å, and hollows of different stacking aren't told apart.", "search": "The learned potential PET-MAD began 18 scans and 40 guesses with the bonds half made, and refined the lowest, which it also tried at 24 other places. Another learned potential climbed from 32 copies of the lowest tops. DFT tried 2 of the lowest paths, and a lower one may exist. Moves between sites and conformers are taken to be faster than the step. One calculator jumped between all these structures, which is the likely cause of any warning on its trajectory's energy.", "known_errors": ["Against 15 barriers of small molecules on Ru, Rh, Ir and NiAl, derived from measurements (three are those of functionals that match molecular beams, one of them RPBE), the mean absolute error was 0.41 eV (46% of the mean size) in rev-vdW-DF2, 0.50 (55%) in r²SCAN+rVV10, 0.35 (39%) in optB88-vdW and 0.16 (18%) in RPBE. On average rev-vdW-DF2 put the 7 from the gas 0.56 eV (77%) too low, the 5 splittings on the surface 0.29 eV (31%) too low and the 3 recombinations 0.28 eV (22%) too high. In rev-vdW-DF2, 29 differences between them of over 0.2 eV (0.87 on average) were 58% off, and 86% had the right sign. So rev-vdW-DF2 missed our pass mark (0.2 eV and 25%, with differences under 50% off and 85% right in sign). RPBE met it. Trends between faces are barely tested. No measured case had a halogen, a precursor or a large ligand, or was on Mo or a silicide.", "A random 162 steps were searched again on PET-MAD alone, about three times as hard and from another seed. In rev-vdW-DF2 its top was over 0.1 eV lower (about 14% of a typical barrier) in 24, and that much higher in 11. Only 10 of the lower ones were converged saddles that lead to the products, and those were at most 0.5 eV lower.", "As a test of the program alone, VASP made r²SCAN+rVV10 single points on the same structures for 1099 steps of smaller fragments without spin. Its barriers differed from our DFT code's by a mean 0.004 eV (0.6% of their mean size), and by at most 0.03."], "outcome": "The top is a saddle that was converged on DFT's forces, with a negative curvature along its mode. DFT relaxations from its two sides gave the structures before and after it. Those could stop at 0.05 eV/Å, so either may be a shelf and no true minimum.", "top_above_the_reactants_eV": {"rev-vdW-DF2": 1.38, "r²SCAN+rVV10": 1.3, "optB88-vdW": 1.42, "RPBE": 1.82, "range": "0.52 eV, 35% of their mean size (0.12 eV without RPBE)"}, "top_above_the_free_molecule_eV": {"rev-vdW-DF2": 0.91, "r²SCAN+rVV10": 0.69, "optB88-vdW": 0.83, "RPBE": 2.13, "range": "1.44 eV, 126% of their mean size (0.22 eV without RPBE)", "signs": "agree"}, "reaction_energy_eV": {"rev-vdW-DF2": 1.03, "r²SCAN+rVV10": 0.89, "optB88-vdW": 1.07, "RPBE": 1.38, "range": "0.49 eV, 45% of their mean size (0.18 eV without RPBE)", "signs": "agree"}, "rates": {"about": "By transition-state theory, at kT/h over the highest in free energy of the top and the two sides, with no tunnelling, diffusion or count of equivalent paths. Where two fragments meet, a constant is per site, and is to be multiplied by both coverages. The adsorbate's atoms vibrate harmonically on a rigid slab, with imaginary modes and those under 50 cm⁻¹ raised to that, which understates the entropy of what is loosely bound.", "°C": [200, 300, 400], "forward": {"rev-vdW-DF2_zero_point_change_to_the_top_eV": 0.0, "rev-vdW-DF2_prefactor_over_the_top_at_300_°C_per_s": "9.1e+11", "log10_rate_constant_per_s": {"rev-vdW-DF2": [-2.7, -0.1, 1.7], "r²SCAN+rVV10": [-1.9, 0.6, 2.3], "optB88-vdW": [-3.1, -0.5, 1.4], "RPBE": [-7.4, -4.0, -1.6], "range": [5.5, 4.6, 3.9], "range_without_RPBE": [1.2, 1.1, 0.9]}}, "backward": {"rev-vdW-DF2_zero_point_change_to_the_top_eV": -0.02, "rev-vdW-DF2_prefactor_over_the_top_at_300_°C_per_s": "5.3e+12", "log10_rate_constant_per_s": {"rev-vdW-DF2": [9.1, 9.8, 10.2], "r²SCAN+rVV10": [8.5, 9.3, 9.8], "optB88-vdW": [9.2, 9.8, 10.3], "RPBE": [8.2, 9.0, 9.6], "range": [1.0, 0.8, 0.7], "range_without_RPBE": [0.7, 0.5, 0.5]}}, "from_the_gas": {"about": "Of an ideal gas that is trapped at every collision, and then either leaves or takes this step, on 15 sites a nm².", "collisions_per_site_and_s_at_10_Pa": [8400.0, 7600.0, 7100.0], "log10_chance_per_collision": {"rev-vdW-DF2": [-13.3, -11.5, -10.2], "r²SCAN+rVV10": [-11.0, -9.6, -8.6], "optB88-vdW": [-12.4, -10.8, -9.6], "RPBE": [-26.4, -22.3, -19.4], "range": [15.4, 12.7, 10.8], "range_without_RPBE": [2.3, 1.9, 1.6]}}}, "in_rev-vdW-DF2": {"apart": {"SiF(CH3)3*": "no bond to the slab", "Si(CH3)3*": "Si to 1 Pt", "F*": "F to 1 Pt"}, "along_the_path": {"before": {"eV_against_the_top_on_the_structures_mesh": -1.28, "parting_Si5–F14_Å": 1.64, "bonded": "no bond to the slab"}, "top": {"eV_against_the_top_on_the_structures_mesh": 0.0, "parting_Si5–F14_Å": 2.03, "bonded": "Si to 1 Pt; F to 1 Pt"}, "after": {"eV_against_the_top_on_the_structures_mesh": -0.43, "parting_Si5–F14_Å": 3.35, "bonded": "Si to 1 Pt; F to 1 Pt"}}, "at_the_top": {"bonds_to_the_slab_Å": {"Si5–Pt(s)": [2.54], "F14–Pt(s)": [2.09]}, "own_bonds_Å": {"C1–Si5": 1.88, "Si5–C6": 1.94, "Si5–C10": 1.89, "Si5–F14": 2.03}, "bader_charge_e": 0.02, "bader_charges_e": {"C1": -0.69, "Si5": 2.59, "C6": -0.62, "C10": -0.69, "F14": -0.69}, "work_function_eV": {"clean": 5.95, "with_it": 5.63}, "d_band_centre_of_the_bonded_atoms_when_clean_eV": -2.18, "largest_move_of_a_slab_atom_Å": 0.2, "wavenumbers_cm-1": "151i 12i 41 62 72 82 99 135 174 212 245 259 278 281 405 553 608 639 665 683 751 787 831 835 1158 1226 1233 1367 1383 1390 1393 1395 1410 2880 2905 2925 2966 2983 2985 3003 3035 3045", "structure_Å": "C1 0.00 0.00 3.51; H2 -0.40 0.18 4.52; H3 -0.09 0.95 2.96; H4 1.06 -0.26 3.59; Si5 -1.05 -1.33 2.69; C6 -2.82 -0.57 2.96; H7 -2.88 -0.52 4.06; H8 -3.64 -1.20 2.60; H9 -2.93 0.45 2.56; C10 -1.26 -3.00 3.53; H11 -1.52 -3.77 2.78; H12 -0.33 -3.33 4.02; H13 -2.08 -2.97 4.27; F14 0.71 -2.13 2.07; Pt(s) -1.52 -1.15 0.20; Pt(s) 1.05 -2.25 0.01"}}, "notes": ["SiF(CH3)3* is taken as it lands from the gas, with no full bond from its Si to the slab. A form with one may be much lower, and may be the one in which it lands on another face.", "In RPBE the reactant lies above the free molecule at this structure, so that method's rates here mean little."], "run_times": ["a search for a fragment's poses with the learned potential PET-MAD (90 atoms): 754 s on 16 vCPUs (Intel Xeon).", "a search for a step's saddles with the learned potential PET-MAD (90 atoms): 2,511 s on 16 vCPUs (AMD EPYC).", "rev-vdW-DF2 search for a saddle and its ends in our DFT code, with the learned potential PET-MAD choosing the steps, 2 runs (90 atoms): 1,226 to 1,588 s each on 16 vCPUs (Intel Xeon).", "rev-vdW-DF2 relaxation of a slab in our DFT code (76 atoms): 85 s on 16 vCPUs (Intel Xeon).", "rev-vdW-DF2 single point on a slab in our DFT code, with a search for lower electronic states, 3 runs (76 to 90 atoms): 26 to 763 s each on 16 vCPUs (AMD EPYC).", "r²SCAN+rVV10 single point on a slab in our DFT code, with a search for lower electronic states, 2 runs (76 to 90 atoms): 201 to 402 s each on 16 vCPUs (AMD EPYC, Intel Xeon).", "optB88-vdW single point on a slab in our DFT code, with a search for lower electronic states, 2 runs (76 to 90 atoms): 106 to 135 s each on 16 vCPUs (AMD EPYC, Intel Xeon).", "RPBE single point on a slab in our DFT code, with a search for lower electronic states, 2 runs (76 to 90 atoms): 88 to 138 s each on 16 vCPUs (Intel Xeon).", "searches for saddles and their ends with a learned potential, and not DFT (90 atoms): 28 s on one shared H100.", "rev-vdW-DF2 force constants of an adsorbate by finite differences in our DFT code, 3 runs (90 atoms): 675 to 989 s each on 16 vCPUs (AMD EPYC, Intel Xeon)."]}